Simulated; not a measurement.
{"formula": "Sc3Hf3TaN8", "space_group": "R-3m", "property": "orbital make-up of the electronic states", "method": {"name": "r²SCAN, with Löwdin's projections of the states", "program": "our DFT code", "known_error": "In our tests on 61 crystals, our DFT code and VASP agreed within 0.05 eV on a centre and 1 point on a share nine times in ten, but another choice of orbitals often changes a share by 10 to 60% of itself, and typically moves a centre by 0.1 eV, or by 0.3 for an early metal's d and 0.7 for a metal's p."}, "notes": ["Our DFT code projects the states on free atoms' orbitals, made orthogonal by Löwdin's method, and our own script averages over energy, so counts and shares are approximate.", "A shell's centre is the mean energy of the middle 80% of its filled states, over all its element's atoms, and its marks are the means around their 10% and 90% points. Its count includes its share of the bonds, so a formally empty shell has one too.", "What a shell has below the lowest energy that is counted, as in the 2s bands of N, O and F, is left out, so its count can be short.", "Energies are from the Fermi level, and states are counted down to −12 eV. A shell may have gaps between its marks, so its centre is a mean and needn't be a level. Weight in a distant band can pull a mark far out, and the centre too.", "Densities of states are of both spins, and are converged to about 5%, except beside narrow peaks and in dips. Those at the Fermi level are averaged over about 0.1 eV, so beside a steep edge they take in its tail.", "The rest of the states lies in shells that aren't named, such as most elements' outer s, or in no orbital, as between the atoms. Most metals' empty p shells aren't projected on, so their neighbours' counts and shares take in part of that weight.", "The d shell of Sc is wide enough to take in part of the neighbours' states, so its weight in the filled states and at the Fermi level can be too high.", "These states are calculated without spin–orbit coupling, which would split Hf 5d and Ta 5d."], "structure": {"cell": {"a": 6.332, "c": 15.565}, "sites": [["Sc", "9d", 0.5, 0, 0.5], ["Hf", "9e", 0.5, 0, 0], ["Ta", "3a", 0, 0, 0], ["N", "6c", 0, 0, 0.2514], ["N", "18h", 0.1582, 0.8418, 0.0766]], "relaxed_in": "r²SCAN", "starting_structure": "a calculated one from the Alexandria database"}, "values": {"filled_shells": {"Sc 3d": {"electrons_per_atom": 1.5, "centre_eV": -4.03, "lower_mark_eV": -6.2, "upper_mark_eV": -0.7}, "Hf 5d": {"electrons_per_atom": 2.1, "centre_eV": -4.76, "lower_mark_eV": -6.6, "upper_mark_eV": -1.5}, "Ta 5d": {"electrons_per_atom": 2.7, "centre_eV": -5.4, "lower_mark_eV": -6.9, "upper_mark_eV": -3.5}, "N 2p": {"electrons_per_atom": 4.2, "centre_eV": -4.54, "lower_mark_eV": -6.3, "upper_mark_eV": -2.7}}, "states_at_the_fermi_level_per_eV_per_atom": 0.14, "mean_states_per_eV_per_atom_in_ranges_from_the_fermi_level": {"−1.5 to 0 eV": 0.089, "−0.3 to 0 eV": 0.14, "0 to 0.3 eV": 0.18, "0 to 1.5 eV": 0.28}, "shares_at_the_fermi_level_percent": {"Hf 5d": 35, "Sc 3d": 35, "N 2p": 20, "Ta 5d": 7, "the rest": 3}, "states_at_the_fermi_level_per_eV_per_atom_of_its_element": {"Sc 3d": 0.25, "Hf 5d": 0.26, "Ta 5d": 0.15, "N 2p": 0.053}}, "ground_state": {"method": "r²SCAN", "program": "our DFT code", "energy_above_hull_meV_per_atom": 44, "magnetic_order": "none"}, "notes_on_the_results": {"notes": ["Within 1.5 eV of the Fermi level the density of states, per eV and atom and averaged over about 0.1 eV, is highest (0.45) at +1.15 eV. Within 1.5 eV of the Fermi level it is lowest (0.007) at the lower end of that range."]}, "run_times": {"this_property": ["Our DFT code, r²SCAN single point with density of states (15 atoms, 7×7×7 k-mesh, 13×13×13 k-mesh for the density of states): 29 s on 16 vCPUs (AMD EPYC)."]}}